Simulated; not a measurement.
{"material": "amorphous Hf₈₃Si₁₁Y₆ oxide", "family": "amorphous high-κ oxides", "design": {"base": "Hf", "second": "Y", "second_percent": 6, "third": "Si", "third_percent": 11, "fourth": null, "fourth_percent": 0, "nitrogen": 0}, "nominal_atomic_percent": {"Hf": 27.95, "O": 66.33, "Si": 3.7, "Y": 2.02}, "method": "One cell of this glass, which learned potentials quenched from the melt and DFT then relaxed. One cell's values scatter about the glass's. Springs kept the hot anions from pairing. So fast a quench leaves more disorder than a real glass has, and the composition may really crystallise or unmix. VASP then calculated the cells in r²SCAN+rVV10 at one k-point, without spin. A cell counts as relaxed if no force is over 0.15 eV/Å. A learned potential proposes how the ions follow a strain or a field, and directions in which it slides are pinned. That can leave one cell's modulus a fifth too high. The moduli are Voigt's averages, an upper bound. Neighbours are counted within 1.32 times the cation's usual distance to its three nearest anions, and their means are over the cations. The mean bond length averages each kind of bond's median. The formation energy is from the elements' crystals and molecules, whose runs had their own cutoff and k-meshes, with no correction. The electrons' responses are plain r²SCAN's. The spectrum is of independent electrons on a finer mesh, with the empty bands raised by HSE06's shift. Tauc's line is fitted where α is 30,000 to 200,000 per cm, and no gap is given where it ends well below the cells' lowest transitions. The index is at 633 nm, from ε∞ in a finite field, with that spectrum's dispersion.", "check_against_measurements": {"summary": "Against measurements on dense films and bulk glasses of oxides and oxynitrides, this method's mean error, and its root-mean-square error in a change, were: density 1% low and 5% (45 cases); Young's modulus 18% low and 21% (29 cases); index 1% high and 3% (34 cases); dielectric constant κ 3% low and 37% (76 cases); Tauc gap 13% low and 23% (31 cases, and 1 with no value). Over amorphous materials of all sorts, they were 1% high and 2% for 50 bond lengths, and 1% high and 13% for 53 coordination numbers. No formation energy or thermal conductivity was compared.", "properties": {"density": {"bar": "met", "least_change_taken_as_resolved": "12%"}, "Young's modulus": {"bar": "missed, with an error in a change of 21% (23% among films), against a bar of 11% and 64% for predicting no change", "least_change_taken_as_resolved": "26%"}, "refractive index": {"bar": "missed, with an error in a change of 4.1% among films, against a bar of 3.5% and 19% for predicting no change", "least_change_taken_as_resolved": "7%"}, "dielectric constant κ": {"bar": "missed, with an error in a change of 37% (45% among films), against a bar of 15% and 90% for predicting no change", "least_change_taken_as_resolved": "57%"}, "Tauc gap": {"bar": "missed, with an error in a change of 23%, against a bar of 9% and 39% for predicting no change", "least_change_taken_as_resolved": "26%"}, "mean bond length": {"bar": "missed, with an error in a change of 2.7% among films, against a bar of 2% and 22% for predicting no change", "least_change_taken_as_resolved": "4%"}, "mean coordination number": {"bar": "missed, with an error in a change of 13% (15% among films), against a bar of 10% and 69% for predicting no change", "least_change_taken_as_resolved": "17%"}}}, "atoms_in_the_cell": {"Hf": 28, "O": 67, "Si": 4, "Y": 2}, "density_g_per_cm3": 8.338, "youngs_modulus_gpa": 123.087, "mean_coordination": 6.147, "mean_bond_length_angstrom": 2.084, "formation_energy_ev_per_atom": -3.645, "static_dielectric_constant": 17.944, "refractive_index": 2.012, "tauc_gap_ev": 5.659, "bulk_modulus_gpa": 110.44, "shear_modulus_gpa": 46.828, "electronic_dielectric_constant": 3.938, "hse06_gap_between_levels_at_gamma_ev": 5.509, "failures": [], "structure_from_the_learned_potential": {"cubic_cell_side_angstrom": 10.85, "positions_angstrom": {"Hf": [[7.26, 6.402, 2.989], [6.433, 5.554, 7.836], [2.482, 9.622, 9.199], [4.982, 9.127, 6.984], [8.83, 3.5, 4.069], [0.024, 6.347, 3.107], [2.402, 9.094, 1.832], [9.872, 9.077, 0.597], [10.43, 8.527, 8.148], [1.49, 6.481, 10.484], [4.965, 7.609, 10.28], [4.316, 5.725, 1.883], [4.531, 8.315, 3.862], [0.993, 4.225, 5.509], [6.807, 3.866, 0.295], [6.033, 2.418, 7.564], [8.776, 9.049, 4.314], [5.92, 0.781, 4.321], [8.683, 0.874, 1.448], [3.35, 6.427, 7.253], [1.56, 9.063, 5.367], [2.225, 2.993, 2.745], [10.067, 4.171, 0.576], [4.536, 0.852, 1.319], [0.358, 1.056, 4.348], [1.267, 1.445, 0.098], [3.966, 3.707, 10.006], [6.723, 9.281, 1.451]], "O": [[2.953, 8.007, 0.015], [2.086, 3.165, 9.535], [7.766, 10.611, 5.301], [5.461, 7.016, 6.88], [2.768, 10.626, 0.427], [2.728, 5.048, 6.023], [1.152, 4.654, 3.475], [10.014, 5.31, 5.141], [6.41, 4.718, 2.124], [1.634, 0.602, 9.081], [0.619, 8.809, 9.97], [1.98, 2.592, 4.797], [9.322, 7.718, 9.73], [3.714, 10.508, 7.74], [9.459, 1.622, 3.124], [5.646, 7.323, 1.378], [6.725, 9.737, 7.584], [0.054, 6.058, 1.041], [9.364, 4.651, 2.509], [4.653, 9.698, 2.216], [10.507, 6.857, 7.163], [8.158, 10.171, 0.112], [1.445, 1.064, 2.681], [7.058, 2.477, 4.18], [10.539, 0.206, 0.657], [6.64, 0.47, 2.068], [4.426, 1.531, 3.15], [0.838, 7.407, 4.56], [8.547, 7.675, 5.766], [10.539, 2.562, 9.869], [6.785, 6.944, 9.471], [1.914, 6.534, 8.59], [5.545, 9.41, 10.612], [5.924, 4.112, 6.551], [4.343, 5.242, 8.559], [9.105, 7.242, 3.301], [3.996, 8.197, 8.575], [3.42, 8.045, 5.774], [2.683, 9.502, 3.762], [5.171, 5.18, 0.051], [0.526, 8.437, 1.866], [6.592, 3.803, 9.068], [3.847, 4.156, 2.971], [5.472, 2.372, 0.237], [7.673, 1.317, 7.434], [8.09, 7.623, 0.976], [0.778, 3.376, 7.396], [2.784, 5.217, 0.439], [8.442, 2.758, 0.73], [8.815, 9.763, 2.384], [1.542, 0.261, 5.803], [7.513, 5.091, 4.465], [8.355, 5.281, 10.675], [4.312, 2.315, 8.535], [5.167, 9.859, 5.084], [0.159, 4.97, 9.661], [3.168, 7.306, 2.536], [3.093, 2.298, 0.867], [0.722, 3.118, 1.309], [5.252, 6.346, 3.807], [8.307, 5.502, 7.255], [6.76, 8.451, 3.45], [10.565, 9.927, 4.567], [10.293, 2.72, 5.195], [9.343, 10.006, 7.432], [1.402, 9.024, 7.489], [5.066, 1.685, 5.889]], "Si": [[8.135, 6.85, 10.383], [0.612, 3.564, 8.972], [9.276, 6.313, 6.257], [7.92, 10.64, 6.98]], "Y": [[2.623, 1.517, 7.202], [5.503, 4.074, 4.435]]}}, "structure_relaxed_by_dft": {"cubic_cell_side_angstrom": 10.82, "positions_angstrom": {"Hf": [[7.243, 6.383, 2.981], [6.419, 5.538, 7.811], [2.49, 9.607, 9.173], [4.989, 9.097, 6.968], [8.802, 3.478, 4.068], [0.024, 6.333, 3.098], [2.407, 9.101, 1.836], [9.85, 9.043, 0.593], [10.411, 8.487, 8.12], [1.454, 6.504, 10.464], [4.922, 7.547, 10.243], [4.288, 5.717, 1.888], [4.518, 8.287, 3.859], [1.004, 4.215, 5.476], [6.784, 3.855, 0.298], [6.01, 2.407, 7.562], [8.739, 9.031, 4.297], [5.88, 0.784, 4.314], [8.655, 0.86, 1.434], [3.336, 6.419, 7.233], [1.558, 9.042, 5.36], [2.234, 2.972, 2.729], [10.031, 4.15, 0.576], [4.528, 0.849, 1.301], [0.351, 1.046, 4.316], [1.263, 1.442, 0.093], [3.943, 3.697, 9.991], [6.685, 9.244, 1.433]], "O": [[2.939, 8.012, 0.019], [2.061, 3.176, 9.535], [7.754, 10.6, 5.288], [5.462, 7.004, 6.849], [2.77, 10.613, 0.411], [2.756, 5.012, 5.999], [1.161, 4.642, 3.448], [9.99, 5.287, 5.112], [6.387, 4.703, 2.122], [1.636, 0.612, 9.046], [0.626, 8.774, 9.94], [1.972, 2.569, 4.765], [9.303, 7.687, 9.704], [3.725, 10.481, 7.723], [9.435, 1.609, 3.113], [5.612, 7.308, 1.38], [6.726, 9.723, 7.572], [0.024, 6.046, 1.038], [9.327, 4.634, 2.507], [4.627, 9.673, 2.207], [10.5, 6.81, 7.146], [8.123, 10.124, 0.111], [1.45, 1.025, 2.636], [7.032, 2.462, 4.189], [10.499, 0.197, 0.632], [6.614, 0.465, 2.067], [4.39, 1.524, 3.136], [0.835, 7.377, 4.564], [8.539, 7.654, 5.759], [10.489, 2.559, 9.835], [6.762, 6.926, 9.441], [1.906, 6.525, 8.573], [5.509, 9.365, 10.573], [5.904, 4.09, 6.54], [4.343, 5.264, 8.55], [9.079, 7.225, 3.298], [3.982, 8.162, 8.542], [3.417, 8.021, 5.759], [2.688, 9.482, 3.769], [5.154, 5.178, 0.055], [0.536, 8.403, 1.86], [6.551, 3.795, 9.05], [3.839, 4.139, 2.962], [5.459, 2.361, 0.23], [7.672, 1.333, 7.428], [8.054, 7.577, 0.985], [0.792, 3.386, 7.366], [2.766, 5.245, 0.449], [8.411, 2.743, 0.736], [8.798, 9.733, 2.372], [1.535, 0.255, 5.779], [7.494, 5.079, 4.467], [8.326, 5.252, 10.634], [4.28, 2.324, 8.522], [5.176, 9.822, 5.074], [0.149, 4.972, 9.642], [3.15, 7.298, 2.533], [3.096, 2.308, 0.853], [0.719, 3.102, 1.306], [5.231, 6.327, 3.801], [8.298, 5.459, 7.239], [6.743, 8.43, 3.438], [10.539, 9.893, 4.545], [10.278, 2.709, 5.183], [9.347, 9.985, 7.406], [1.409, 8.992, 7.468], [5.02, 1.676, 5.889]], "Si": [[8.108, 6.823, 10.351], [0.597, 3.567, 8.941], [9.259, 6.281, 6.241], [7.922, 10.627, 6.967]], "Y": [[2.637, 1.516, 7.144], [5.479, 4.079, 4.433]]}}, "run_times": ["melt and quench on the learned potential PET-MAD-S 1.6 (with VASP's single points, to correct its pressure), 6 runs (98 to 101 atoms): 5,364 to 11,746 s each on 4 vCPUs (AMD EPYC).", "r²SCAN+rVV10 relaxation in VASP, 6 runs (98 to 101 atoms): 252 to 369 s each on 16 vCPUs (AMD EPYC, Intel Xeon).", "r²SCAN response to a field in VASP, 4 runs (98 to 101 atoms): 841 to 1,843 s each on 16 vCPUs (AMD EPYC, Intel Xeon).", "r²SCAN+rVV10 force constants in VASP, 4 runs (98 to 101 atoms): 443 to 959 s each on 16 vCPUs (AMD EPYC, Intel Xeon).", "r²SCAN+rVV10 elastic constants in VASP, 6 runs (98 to 101 atoms): 785 to 1,467 s each on 16 vCPUs (AMD EPYC, Intel Xeon).", "HSE06 levels in VASP, 4 runs (98 to 101 atoms): 184 to 274 s each on 16 vCPUs (AMD EPYC).", "r²SCAN optical spectrum in VASP, 4 runs (98 to 101 atoms): 352 to 812 s each on 16 vCPUs (AMD EPYC, Intel Xeon)."]}